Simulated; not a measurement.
{"formula": "SmOF", "space_group": "R-3m", "property": "doping limits", "method": {"name": "r²SCAN supercells of the charged native defects, at one k-point, corrected for their size, and set against HSE06's band edges", "program": "VASP 6.6.1, with our DFT code for the band edges and the permittivity, and pydefect 0.10.1 for the correction", "known_error": "Where two crystals' limits differed by 0.75 eV or more, the one with the lower value had reached the higher measured carrier density in 26 of 26 p-type pairs, mostly against three oxides, and 36 of 47 n-type ones, and in wide gaps the limits can be too hopeful by 0.7 eV or more."}, "notes": ["The limits are from vacancies of Sm, O and F; interstitial Sm, O and F; the antisites F on O, F on Sm, O on Sm, Sm on F, Sm on O and O on F. Net charges are in brackets, with any spin. With its electrons paired, each is taken at its usual charges, or, if it has none, at growing charges of both signs, up to one that is too great for it, and beyond 4 only as far as its ions' full charges lead. Unpaired electrons are tried where one of those states has a level for them. A listed state needn't be the defect's stable one anywhere in the gap, and at a high charge may include carriers that the host traps beside it. The supercell has 66 atoms, and its images lie 10.3 Å apart. There, at one mean-value k-point, away from Γ, VASP relaxed 75 defect structures with PBEsol, and then, with r²SCAN, each defect's best at each charge that it held. A relaxation stops, often at its first step in the second functional, once it is predicted to gain under 4 meV more in the first or 8 meV in the second, and that gain is counted. One that runs out of steps may have up to 50 meV left. The size correction (after Kumagai and Oba) uses a static permittivity of 11.7 to 12.7 by axis.", "A limit is the Fermi level at which the first of these native defects costs nothing, and says nothing of whether a dopant dissolves or is shallow. The growth may be as rich in F as the element is at 0 K, and isn't limited by the hot gas.", "The remaining notes are on the crystal's structure and ground state.", "Sm is calculated as trivalent, with its 4f electrons held in the core, so their moment and levels are left out. Its PAW file is pslibrary's, regenerated with an added f projector that was set by agreement with VASP.", "Sm's empty 4f level may really lie below the conduction band, and narrow the gap.", "The gap in r²SCAN is usually too narrow, unless a real 4f level lies inside it."], "caution": "Some of these results are doubtful; see the notes after them.", "values": {"host_band_gap_eV": 6.24, "p_type_limit_above_valence_band_eV": 1.55, "n_type_limit_below_conduction_band_eV": 0.78, "growth_for_these_limits": "the best for each doping"}, "structure": {"cell": {"a": 3.898, "c": 19.401}, "sites": [["Sm", "6c", 0, 0, 0.2419], ["O", "6c", 0, 0, 0.1215], ["F", "6c", 0, 0, 0.3697]], "relaxed_in": "r²SCAN", "starting_structure": "a calculated one from the Materials Project"}, "ground_state": {"method": "r²SCAN", "program": "our DFT code", "energy_above_hull_meV_per_atom": 0, "magnetic_order_without_4f_moments": "none"}, "notes_on_the_results": {"notes": ["Aligned by the mean electrostatic potential, HSE06's valence-band top lies 0.71 eV below r²SCAN's, and its conduction-band bottom 0.40 eV above r²SCAN's, whose gap is 5.13 eV with the supercell's settings. The 4f electrons of Sm are held in the core, so any band edge, level or trapping that they would bring is left out. The chemical potentials are bounded by the crystal's competing phases, calculated in our DFT code with r²SCAN at 0 K, and by O₂ at 1000 K and 1 bar, with free energies from CODATA and the NIST-JANAF tables. Any lower form of its own formula is ignored.", "p-type limit: 1.55 eV, counted from the valence-band top into the gap. With the Fermi level there, the F vacancy (+) and F on O (+) cost nothing. This is in the growth that favours p-type doping most, with chemical potentials, counted from the elements at 0 K, of −7.82 eV for Sm, −1.10 eV for O and −3.55 eV for F, in equilibrium with O₂ gas at 1000 K and 1 bar.", "In that growth, with the Fermi level at the valence-band top, the formation energies, in the order in which the donors would pin it, are −1.55 eV for the F vacancy (+), −1.55 eV for F on O (+), −2.15 eV for the O vacancy (2+), −1.01 eV for Sm on F (4+), −0.20 eV for interstitial Sm (3+), −0.12 eV for interstitial F (2+, spin 1/2), −0.25 eV for Sm on O (5+), 2.53 eV for Sm on O (4+, spin 1/2), 2.73 eV for Sm on F (3+, spin 1/2), 0.93 eV for interstitial F (+), 1.62 eV for the O vacancy (+, spin 1/2), 3.53 eV for interstitial Sm (2+, spin 1/2), 5.66 eV for Sm on O (3+), 6.43 eV for Sm on F (2+, spin 1), 9.37 eV for Sm on O (2+, spin 1/2), 6.33 eV for O on Sm (+), 10.48 eV for Sm on F (+, spin 3/2) and 13.41 eV for Sm on O (+, spin 1). Around the F vacancy (+), its 4 nearest Sm (at first 2.49 Å away) move about 0.1 Å outwards, its 3 nearest F (at first 2.66 Å away) move about 0.25 Å inwards, and its 3 nearest O (at first 2.79 Å away) move about 0.1 Å inwards.", "n-type limit: 0.78 eV, counted from the conduction-band bottom into the gap. With the Fermi level there, O on F (−) costs nothing. This is in the growth that favours n-type doping most, with chemical potentials, counted from the elements at 0 K, of 0.00 eV for Sm, −6.49 eV for O and −5.99 eV for F, in equilibrium with elemental Sm and solid SmF₃ from the Materials Project.", "In that growth, with the Fermi level at the conduction-band bottom, the formation energies, in the order in which the acceptors would pin it, are −0.78 eV for O on F (−), −0.29 eV for interstitial F (−), −0.41 eV for the F vacancy (2−, spin 1/2), −0.06 eV for the F vacancy (−), 0.10 eV for interstitial O (2−), 0.70 eV for the Sm vacancy (3−), 1.10 eV for F on Sm (4−), 2.39 eV for O on Sm (5−), 4.29 eV for Sm on F (4−, spin 1), 5.19 eV for O on Sm (4−, spin 1/2), 4.09 eV for Sm on F (3−, spin 1/2), 5.17 eV for F on Sm (3−, spin 1/2), 3.76 eV for Sm on F (2−), 4.98 eV for the Sm vacancy (2−, spin 1/2), 8.08 eV for O on Sm (3−), 3.84 eV for interstitial O (−, spin 1/2), 4.25 eV for Sm on F (−, spin 1/2), 4.35 eV for Sm on O (−), 10.31 eV for F on Sm (2−), 11.68 eV for O on Sm (2−, spin 1/2), 14.98 eV for F on Sm (−, spin 1/2) and 15.39 eV for O on Sm (−). Where a defect costs more at a greater charge, by these energies it never takes that charge with the Fermi level in the gap. O on F (−) has 4 Sm at 2.35 Å, 3 F at 2.75 Å and 3 O at 2.84 Å, where F had 4 Sm at 2.49 Å, 3 F at 2.66 Å and 3 O at 2.79 Å.", "HSE06 often falls short in a gap this wide. DD-RSH-CAM, a hybrid whose exact exchange follows the crystal's screening in r²SCAN, puts the band edges 8.0 eV apart, by our DFT code and without spin–orbit coupling. In oxides that is often 0.5 eV or more too wide. With its edges in place of HSE06's, the same defects would give a p-type limit of 2.78 eV and an n-type limit of 1.31 eV. In our tests on four oxides and nitrides, published n-type limits lay within about 0.2 eV of DD-RSH-CAM's, and three p-type ones between the two hybrids'.", "F on Sm (2+), F on Sm (+), O on Sm (3+) and O on Sm (2+) are left out, since each doesn't hold that charge here, and takes electrons from the valence band or from distant atoms. Sm on O (3−) and Sm on O (2−) are left out, since each doesn't hold that charge here, and gives electrons to the conduction band or to distant atoms. Whether a defect holds a charge was tested only in PBEsol or r²SCAN, so a state that is left out might be held with the Fermi level between r²SCAN's band edge and HSE06's. A hole or an electron in a wide orbital that is made of a band's own states is taken to move with that band's edge from r²SCAN to HSE06. The formation energies above include that change, which is 0.40 eV for Sm on F (4−, spin 1) and 0.40 eV for Sm on F (3−, spin 1/2)."]}, "run_times": {"this_property": ["Our DFT code, r²SCAN single point (6 atoms, 108 k-points): 3 s on 4 vCPUs (Intel Xeon 6975P-C).", "Our DFT code, HSE06 single point with band energies (6 atoms, 64 k-points, bands at 2 k-points): 18 s on 16 vCPUs (Intel Xeon).", "Our DFT code, r²SCAN single point with band energies (6 atoms, 256 k-points, bands at 4 k-points): 9 s on 4 vCPUs (Intel Xeon Platinum 8259CL).", "Our DFT code, r²SCAN DFPT Γ-point phonons, permittivity and Born charges with their ground state (6 atoms, 108 k-points): 70 s on 4 vCPUs (AMD EPYC).", "pydefect, finite-size charge corrections, 121 runs: 1 to 3 s each on 4 vCPUs, summing to 4.3 min.", "Our DFT code, r²SCAN DFPT permittivity and Born charges with their ground state (6 atoms, 108 k-points): 32 s on 4 vCPUs (AMD EPYC).", "Our DFT code, RPA@r²SCAN dielectric matrix at one q-point with its ground state (6 atoms, 4 k-points, 764 empty bands, 150 eV screening cutoff): 8 s on 4 vCPUs (Intel Xeon).", "Our DFT code, DD-RSH-CAM single point (6 atoms, 64 k-points): 12 s on 16 vCPUs (Intel Xeon).", "Our DFT code, DD-RSH-CAM's screened stand-in single point with band energies (6 atoms, 64 k-points, bands at 2 k-points): 35 s on 16 vCPUs (Intel Xeon).", "Its runs, timed or not, include those on the perfect crystal, and any on an element, but not those behind its hull of competing phases."]}}